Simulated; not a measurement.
{"formula": "ThSe3", "space_group": "P2_1/m", "property": "orbital make-up of the electronic states", "method": {"name": "r²SCAN+rVV10, with Löwdin's projections of the states", "program": "our DFT code", "known_error": "In our tests on 61 crystals, our DFT code and VASP agreed within 0.05 eV on a centre and 1 point on a share nine times in ten, but another choice of orbitals often changes a share by 10 to 60% of itself, and typically moves a centre by 0.1 eV, or by 0.3 for an early metal's d and 0.7 for a metal's p."}, "notes": ["Our DFT code projects the states on free atoms' orbitals, made orthogonal by Löwdin's method, and our own script averages over energy, so counts and shares are approximate.", "A shell's centre is the mean energy of the middle 80% of its filled states, over all its element's atoms, and its marks are the means around their 10% and 90% points. Its count includes its share of the bonds, so a formally empty shell has one too.", "Energies are from the valence-band top, and states are counted down to −12 eV, or −17 for Th 6d and Se 4p. A shell may have gaps between its marks, so its centre is a mean and needn't be a level. Weight in a distant band can pull a mark far out, and the centre too.", "The shares of the highest filled and the lowest empty state are means over any states that are degenerate with them. Those within 0.3 eV can differ, since a flatter band nearby can outweigh that state.", "In reality the 5f states of Th are much changed by spin–orbit coupling and by correlation, which are left out, so their figures are only a rough guide.", "The rest of the states lies in shells that aren't named, such as most elements' outer s, or in no orbital, as between the atoms. Most metals' empty p shells aren't projected on, so their neighbours' counts and shares take in part of that weight.", "The d shell of Th is wide enough to take in part of the neighbours' states, so its weight in the filled states can be too high.", "The f shell of Th is empty in the free atom, so its count is mixed in from other states, and its weight in the filled states depends much on the projection.", "r²SCAN puts the empty f levels of Th too low, so their share of the lowest empty states can be too high.", "These states are calculated without spin–orbit coupling, which would split Se 4p, Th 5f and Th 6d.", "The remaining notes are on the crystal's structure and ground state.", "The gap in r²SCAN+rVV10 is typically 20 to 30% too narrow, by our tests."], "structure": {"cell": {"a": 5.746, "b": 4.239, "c": 9.624, "beta": 97.33}, "sites": [["Th", "2e", 0.2161, 0.25, 0.3412], ["Se", "2e", 0.0355, 0.25, 0.8334], ["Se", "2e", 0.6255, 0.25, 0.8437], ["Se", "2e", 0.736, 0.25, 0.4388]], "relaxed_in": "r²SCAN+rVV10", "starting_structure": "a calculated one from the Materials Project"}, "values": {"filled_shells": {"Th 6d": {"electrons_per_atom": 2.3, "centre_eV": null, "lower_mark_eV": null, "upper_mark_eV": -0.7}, "Th 5f": {"electrons_per_atom": 0.6, "centre_eV": -1.28, "lower_mark_eV": -4.6, "upper_mark_eV": -0.3}, "Se 4p": {"electrons_per_atom": 4.3, "centre_eV": -2.06, "lower_mark_eV": -3.9, "upper_mark_eV": -0.4}}, "shares_within_0.3_eV_of_the_valence_band_top_percent": {"Se 4p": 85, "Th 6d": 6, "Th 5f": 6, "the rest": 3}, "shares_within_0.3_eV_of_the_conduction_band_bottom_percent": {"Se 4p": 84, "Th 5f": 4, "Th 6d": 4, "the rest": 9}, "shares_of_the_highest_filled_state_percent": {"Se 4p": 92, "Th 5f": 3, "Th 6d": 2, "the rest": 3}, "shares_of_the_lowest_empty_state_percent": {"Se 4p": 82, "Th 6d": 5, "Th 5f": 3, "the rest": 10}}, "ground_state": {"method": "r²SCAN+rVV10", "program": "our DFT code", "energy_above_hull_meV_per_atom": 6, "magnetic_order": "none"}, "notes_on_the_results": {"notes": ["Part of Th 6d lies far down, among the s bands, which pull its lower mark down to −11.8 eV, and can pull its centre too, which comes out at −3.21 eV, so neither is given as a value."]}, "run_times": {"this_property": ["Our DFT code, r²SCAN+rVV10 single point with density of states (8 atoms, 90 k-points, 780-point k-mesh for the density of states): 23 s on 16 vCPUs (AMD EPYC)."]}}